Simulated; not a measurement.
{"formula": "MnAl5", "space_group": "P-62m", "property": "magnetocrystalline anisotropy and orbital moments", "method": {"name": "r²SCAN with spin–orbit coupling, in the projected form, by second variation, summed by tetrahedra", "program": "dft", "known_error": "On 20 ferromagnetic metals in our tests, given their measured structures and orders, it had the measured easy direction for 16 and the anisotropy constant within a factor of two for 10, but another order can reverse its sign. r²SCAN has no unique form for spins that can tilt. On 60 random magnets with small cells, in the DFT code but with smearing, older PAW data and coarser k-meshes, the spin–orbit part in its multicollinear form, which we trust less, differed from the projected form's by a median of 21%, and had the other sign for 6. In the projected form, second variation came within 10% of self-consistent runs for 56 of the 58 of those that had both."}, "notes": ["The anisotropy is for 0 K, and includes the dipolar energy. We haven't tested the orbital moments against measurements.", "An element's sites are numbered as they come in the structure.", "The remaining notes are on the crystal's structure and ground state.", "r²SCAN can give a metal moments that are too large, or that the real one lacks, and can choose the wrong order."], "caution": "The crystal's structure or ground state is in some doubt; see the notes after the results.", "structure": {"cell": {"a": 4.754, "c": 4.561}, "sites": [["Mn", "1a", 0, 0, 0], ["Al", "2c", "1/3", "2/3", 0], ["Al", "3g", 0.3209, 0, 0.5]], "relaxed_in": "r²SCAN", "starting_structure": "a calculated one from the Alexandria database"}, "values": {"anisotropy_constant_MJ_per_m3": 0.063, "anisotropy_energy_meV_per_magnetic_atom": 0.035, "easy_axis": "c", "hard_axis": "a", "direction_is_clear_of_the_k_point_error": true, "orbital_moments_μB": {"spins along c": {"Mn": 0.019}, "spins along [120]": {"Mn": 0.017}}}, "ground_state": {"method": "r²SCAN", "program": "dft", "energy_above_hull_meV_per_atom": 62, "magnetic_order": "antiferromagnetic"}, "notes_on_the_results": {"notes": ["In the calculated order, spins are opposed in all of the Mn–Mn pairs at 4.56 Å and in 2/3 at 4.75 Å. The real crystal's pattern can be another.", "Spin–orbit coupling is added to the collinear state by second variation. In r²SCAN the spin moments within atomic spheres are Mn ±2.87, Al1 ±0.03 μB.", "The easiest direction is c. Spins along [120] cost 0.0351 meV per magnetic atom more, and along a, the hardest, 0.0759. The barrier between the first two is K = 0.063 MJ/m³, to within about 0.006 from the k-points and how they are summed. The order has less symmetry than the crystal, and this is for the domain whose spins are reversed by the shortest step along [110] and kept by that along a.", "In meV per magnetic atom, the energy along [120] less that along c is made of +0.0352 from spin–orbit coupling in second variation with smearing, −0.0015 from removing the smearing and +0.0014 from the dipolar fields between the atoms (without a sample's shape). Half the change in each element's spin–orbit energy is Mn +0.0315, Al +0.0038. That splits what two elements cause together equally between them, and would add up to the first part if second order were exact.", "Orbital moments are means over a site's atoms, projected on orthogonalised (Löwdin) atomic orbitals, in second variation, and positive where parallel to the atom's spin.", "The dipolar part is summed over the spin density of the run without spin–orbit coupling. It leaves out each atom's field on itself, taking an atom to be all the points that lie nearest to it. With touching spheres as the atoms, it would be +0.0010 meV per magnetic atom, in place of +0.0014.", "In its projected form, r²SCAN sees the spin density only along the direction that is being tested, so a tilt of the spins away from that direction has no exchange field.", "The finest k-mesh has 2,048 points. The directions' energies are summed on it by tetrahedra, which have no smearing but converge more slowly with the k-mesh. The density, the spin and orbital moments and the elements' shares have a Gaussian smearing of 0.1 eV. The PAW data and the cutoff, of 528 eV, are the defaults of the DFT code.", "The remaining notes are on the crystal's structure and ground state.", "A non-collinear magnetic order, of which none was calculated, is likely to be lower.", "In its magnetic order, a distortion strains the crystal by up to 0.5% and shifts atoms by up to 0.01 Å, which is averaged out in the structure that is given."]}, "run_times": {"this_property": ["r²SCAN single point (12 atoms, 256 k-points, spin-polarised): 51 s on 4 vCPUs (Intel Xeon).", "NumPy and SciPy, dipolar sum over the spin density: 11 s on 4 vCPUs (Intel Xeon).", "r²SCAN single point with force-theorem magnetic anisotropy, continued from the converged state (12 atoms, 256 k-points, 2,048-point k-mesh for the non-self-consistent bands, spin-polarised): 7.4 min on 4 vCPUs (Intel Xeon).", "Together these used 34 vCPU-minutes."]}}